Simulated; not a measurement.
{"formula": "Rb3Pr3P4S16", "space_group": "P-1", "property": "point defect", "of": {"defect": "Cl on S's site", "site": ["S", "2i", 0.2732, 0.0803, 0.7038]}, "method": {"name": "r²SCAN+rVV10 supercell at one k-point, searched from several starting structures in PBEsol, corrected for its size, and set against HSE06's band edges", "program": "VASP 6.6.1, with our DFT code for the band edges and the permittivity, and pydefect 0.10.1 for the correction", "known_error": "Twenty donors' levels were 0.15 eV from measured ones on average, but the seven deeper than 0.1 eV were 0.4 off and the worst 1.4, and localised holes were up to 0.8 eV too deep; formation energies were 0.5 eV off for Schottky and Frenkel pairs, nearly all in halides, and a like calculation of neutral oxygen vacancies was 0.8 eV off."}, "notes": ["The remaining notes are on the crystal's structure and ground state.", "Pr is calculated as trivalent, with its 4f electrons held in the core, so their moment and levels are left out. Its PAW file is pslibrary's, regenerated with an added f projector that was set by agreement with VASP.", "The gap in r²SCAN+rVV10 is usually too narrow, but the 4f levels that are left out, above all Pr's and Tb's, can really lie inside a wide gap, and make the real one narrower still."], "caution": "Some of these results are doubtful; see the notes after them.", "structure": {"cell": {"a": 9.267, "b": 10.505, "c": 14.499, "alpha": 83.52, "beta": 87.93, "gamma": 80.34}, "sites": [["Rb", "2i", 0.1105, 0.1901, 0.2537], ["Rb", "2i", 0.231, 0.4207, 0.6492], ["Rb", "2i", 0.2934, 0.9181, 0.923], ["Pr", "2i", 0.2462, 0.4685, 0.9978], ["Pr", "2i", 0.2571, 0.7193, 0.2644], ["Pr", "2i", 0.2681, 0.9836, 0.5254], ["P", "2i", 0.0329, 0.2791, 0.9021], ["P", "2i", 0.0528, 0.7465, 0.489], ["P", "2i", 0.4944, 0.4281, 0.1848], ["P", "2i", 0.4928, 0.0647, 0.6853], ["S", "2i", 0.0011, 0.6839, 0.9612], ["S", "2i", 0.0589, 0.9133, 0.3959], ["S", "2i", 0.0581, 0.876, 0.1244], ["S", "2i", 0.0752, 0.5581, 0.1751], ["S", "2i", 0.1279, 0.5891, 0.4228], ["S", "2i", 0.1569, 0.2522, 0.4667], ["S", "2i", 0.1799, 0.747, 0.6011], ["S", "2i", 0.252, 0.2593, 0.883], ["S", "2i", 0.2732, 0.0803, 0.7038], ["S", "2i", 0.2862, 0.6311, 0.8281], ["S", "2i", 0.3957, 0.9414, 0.1949], ["S", "2i", 0.3943, 0.2885, 0.1389], ["S", "2i", 0.43, 0.4662, 0.314], ["S", "2i", 0.4436, 0.6016, 0.0959], ["S", "2i", 0.4476, 0.1016, 0.3789], ["S", "2i", 0.4511, 0.7852, 0.4058]], "relaxed_in": "r²SCAN+rVV10", "starting_structure": "a measured one from the Crystallography Open Database"}, "values": {"host_band_gap_eV": 3.27, "stable_charges": [1, 0, -1], "transition_levels": [{"charges": "+1/0", "above_valence_band_eV": 1.56, "below_conduction_band_eV": 1.71}, {"charges": "0/-1", "above_valence_band_eV": 1.63, "below_conduction_band_eV": 1.64, "kind": "hole localised at the defect"}], "formation_energy_with_fermi_level_at_valence_band_top_eV": {"+1": -0.33, "0": 1.23, "-1": 2.87}, "formation_energy_with_fermi_level_in_mid_gap_eV": 1.23, "growth_for_these_energies": {"favours_the_defect": "most", "chemical_potentials_from_elements_at_0_K_eV": {"Cl": -1.77, "S": -0.4}, "in_equilibrium_with": ["elemental P", "solid PrPS₄ from the Materials Project", "solid Rb₂PrCl₅ from the Materials Project", "solid Rb₂P₂S₆ from the Materials Project"]}, "unpaired_electrons": {"+1": 0, "0": 1, "-1": 0}}, "ground_state": {"method": "r²SCAN+rVV10", "program": "our DFT code", "energy_above_hull_meV_per_atom": 0, "magnetic_order_without_4f_moments": "none"}, "notes_on_the_results": {"notes": ["Charges from +1 to −1 were calculated, in a supercell of 104 atoms whose images lie 12.8 Å apart. There, at one mean-value k-point, away from Γ, VASP relaxed 13 defect structures with PBEsol, and then, with r²SCAN+rVV10, the best at each charge that the defect held. A relaxation stops, often at its first step in the second functional, once it is predicted to gain under 4 meV more in the first or 8 meV in the second, and that gain is counted. One that runs out of steps may have up to 50 meV left. The size correction (after Kumagai and Oba) uses a static permittivity of 6.2 to 9.6 by axis. Of three sites it is on the one that is lowest at a charge of +1, by 0.20 and 0.23 eV in PBEsol. Its other charges were started only there, and on another site its levels may differ. Of the 16 sites that S has, only three were calculated.", "Aligned by the mean electrostatic potential, HSE06's valence-band top lies 0.41 eV below r²SCAN+rVV10's, and its conduction-band bottom 0.28 eV above r²SCAN+rVV10's, whose gap is 2.58 eV with the supercell's settings. The 4f electrons of Pr are held in the core, so any band edge, level or trapping that they would bring is left out. Unless it is said below, a deep level stays put while those edges move, so its depth changes by that edge's shift.", "At the level (0/−1) the hole is localised on and around one P (one with 3 S neighbours). Its energy is taken from the orbital that it empties, in the distorted cell with that orbital filled, since r²SCAN would spread it out, and moves with the valence-band top from r²SCAN to HSE06. In our tests holes that spread this far over their neighbours came out 0.2 to 0.3 eV too deep in a cell of the usual size.", "At a charge of +1, it has 1 P at 2.17 Å and 1 Pr at 3.00 Å, where S had 1 P at 2.02 Å and 1 Pr at 2.89 Å. At a charge of −1, it has 1 Pr at 2.75 Å, 2 Rb at 3.07 to 3.29 Å and 1 P at 3.23 Å, where S had 1 P at 2.02 Å and 1 Pr at 2.89 Å, and lies 1.6 Å off the site. At a charge of 0 the defect has the localised hole. 34% of its orbital is on one P, with 43% in all on three S and 8% on one Cl nearby. The P's 3 bonds to S, of 2.11 Å, shorten by 0.06 Å. The P moves 0.23 Å relative to those neighbours.", "The following capture's numbers are only for information, and aren't settled, since the carrier is loosely trapped, and in GaN such a one's emission came out 0.8 eV too low. At a charge of 0 the defect can capture an electron from the conduction-band bottom, which frees 1.64 eV. The atoms then move, by 5.6 amu^½ Å in mass-weighted distance, and give 0.78 eV to phonons, so the emission peaks at 0.86 eV. Of that relaxation, 0.14 eV is the correction for the cell's size, mostly for the ions' polarisation beyond it. The motion and its forces are only those within the cell. By the forces that set off that motion, the phonons' mean energy is 35 meV, and so the Huang–Rhys factor is 22. That makes the band 0.39 eV wide at half its height in the cold, and 0.50 eV at 300 K. The two states' parabolas cross 0.24 eV up, which is the classical barrier to capture without light. Any error in HSE06's gap passes into these energies.", "By this method a hole also traps itself in the perfect crystal, by 0.24 eV, so no more than the rest of its depth binds it to the defect.", "Cl₂ is taken as no richer than at 1000 K and 1 bar, and all else is at 0 K. With the Fermi level less than 0.33 eV above the valence-band top, or less than 0.40 eV below the conduction-band bottom, its energy is below zero, so it would form until it had pushed the Fermi level back.", "The charge 0 is stable by only 0.04 eV, which is within this method's error, so it may not be stable at all. Only the nearest neighbours are listed, so longer bonds may be left out. HSE06 often makes so wide a gap too narrow, by a few tenths of an eV or, in the widest, by over 2 eV, so levels may lie further from one edge or both than is given, and one just inside the true gap may be missed. The edges' error also passes into the formation energies of charged states, and of those with a shallow or localised carrier."]}, "run_times": {"this_property": ["Our DFT code, r²SCAN single point, 2 runs (52 atoms): 21 s (8 k-points) and 33 s (32 k-points) on 16 vCPUs (Intel Xeon).", "Our DFT code, r²SCAN single point with band energies, 4 runs (52 atoms): from 17 s (18 k-points, bands at 4 k-points) to 90 s (8 k-points, bands at 41 k-points) on 16 vCPUs (Intel Xeon), summing to 3.5 min.", "Our DFT code, HSE06 single point with band energies (52 atoms, 4 k-points, bands at 3 k-points): 13 min on 32 vCPUs (Intel Xeon).", "Our DFT code, r²SCAN DFPT Γ-point phonons, permittivity and Born charges with their ground state (52 atoms, 12 k-points, 16-point k-mesh for the field's response in a reduced basis): 2.4 h on 16 vCPUs (AMD EPYC).", "pydefect, finite-size charge corrections, 17 runs: 2 to 4 s each on 4 vCPUs, summing to 41 s.", "Its runs, timed or not, include those on the perfect crystal, and any on an element, but not those behind its hull of competing phases."]}}